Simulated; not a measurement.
{"step": "Al(CH3CH(CH2)CH3)(CH2CHCH2)* → Al(CH2CHCH2)* + CH3CH(CH2)CH3*", "abbreviations": {"CH3CH(CH2)CH3": "isobutyl, C4H9"}, "face": "NiAl(110)", "about": "Part of a network of reactions for the thermal atomic layer deposition of NiAl on itself. The slab was cut from the crystal at rev-vdW-DF2's lattice (a = 2.881 Å), and is 6.2 Å thick, with its lowest 50% of atoms held and Al and Ni outermost. In rev-vdW-DF2 it had the lowest surface energy of 8 endings of 5 low-index faces that aren't polar, each in its smallest cell, at chemical potentials midway between those of the film's equilibria with its two neighbouring solids. In rev-vdW-DF2's tests of this slab with Cl, CO and an adatom, a finer k-mesh than the energies' moved an energy of adsorption by up to 0.02 eV (1.2%), a wider cell (where the site was the same) by 0.01 eV (1.1%), and more held layers by 0.04 eV (2.9%), where the percentages are of those energies' mean size.", "method": "Plane-wave PAW DFT in our DFT code. rev-vdW-DF2 made the structures and vibrations, from starts that learned potentials proposed, and r²SCAN+rVV10, optB88-vdW and RPBE are single points on those structures. optB88-vdW is close kin to rev-vdW-DF2, so their agreement shows little, and RPBE has no dispersion, so it binds large fragments too weakly. A star marks what is adsorbed. Each fragment is alone in its cell on a clean face, where a film that grows is crowded and rough. Energies are electronic, with no zero-point energy unless they say so. The slab is Al32Ni32, with its lowest 32 atoms held, in a cell of 0.94 nm² by 25 Å, with a dipole correction. Its k-mesh is 2×2 shifted for structures and 3×3 for energies, which are extrapolated from a Gaussian smearing of 0.2 eV. Each energy had a search for lower electronic states. rev-vdW-DF2's also tested for a magnet, and the other methods have spin only where it found one. Wavenumbers are with the slab held still, so by the reduced mass the stretch of a bond to one of its atoms is too low, by up to about half where that atom is much the lighter. Reactants and products are each at their lowest found, and apart, from runs that aren't among those timed here. Atoms count as bonded within 1.22 times the sum of their covalent radii plus 0.1 Å, and hollows of different stacking aren't told apart.", "search": "The learned potential PET-MAD began 18 scans and 40 guesses with the bonds half made, and refined the lowest, which it also tried at 24 other places. Another learned potential climbed from 32 copies of the lowest tops. DFT tried 4 of the lowest paths, and a lower one may exist. Moves between sites and conformers are taken to be faster than the step. One calculator jumped between all these structures, which is the likely cause of any warning on its trajectory's energy.", "known_errors": ["Against 15 barriers of small molecules on Ru, Rh, Ir and NiAl, derived from measurements (three are those of functionals that match molecular beams, one of them RPBE), the mean absolute error was 0.41 eV (46% of the mean size) in rev-vdW-DF2, 0.50 (55%) in r²SCAN+rVV10, 0.35 (39%) in optB88-vdW and 0.16 (18%) in RPBE. On average rev-vdW-DF2 put the 7 from the gas 0.56 eV (77%) too low, the 5 splittings on the surface 0.29 eV (31%) too low and the 3 recombinations 0.28 eV (22%) too high. In rev-vdW-DF2, 29 differences between them of over 0.2 eV (0.87 on average) were 58% off, and 86% had the right sign. So rev-vdW-DF2 missed our pass mark (0.2 eV and 25%, with differences under 50% off and 85% right in sign). RPBE met it. Trends between faces are barely tested. No measured case had a halogen, a precursor or a large ligand, or was on Mo or a silicide.", "In all 26 whole reactions that were checked against tabulated enthalpies (of metal halides, carbonyls and RuO₄), all four methods put the way from the gaseous precursor to the film too far uphill, by a mean 1.6 to 1.9 eV a molecule (47% to 57% of the mean size). Their spread doesn't show this error, and how it's shared among the steps is unknown.", "A random 162 steps were searched again on PET-MAD alone, about three times as hard and from another seed. In rev-vdW-DF2 its top was over 0.1 eV lower (about 14% of a typical barrier) in 24, and that much higher in 11. Only 10 of the lower ones were converged saddles that lead to the products, and those were at most 0.5 eV lower.", "As a test of the program alone, VASP made r²SCAN+rVV10 single points on the same structures for 1099 steps of smaller fragments without spin. Its barriers differed from our DFT code's by a mean 0.004 eV (0.6% of their mean size), and by at most 0.03."], "outcome": "The top is a saddle that was converged on DFT's forces, with a negative curvature along its mode. DFT relaxations from its two sides gave the structures before and after it. Those could stop at 0.05 eV/Å, so either may be a shelf and no true minimum.", "top_above_the_reactants_eV": {"rev-vdW-DF2": 0.66, "r²SCAN+rVV10": 0.62, "optB88-vdW": 0.69, "RPBE": 0.83, "range": "0.21 eV, 30% of their mean size (0.07 eV without RPBE)"}, "reaction_energy_eV": {"rev-vdW-DF2": 0.57, "r²SCAN+rVV10": 0.49, "optB88-vdW": 0.63, "RPBE": 0.49, "range": "0.14 eV, 26% of their mean size (0.14 eV without RPBE)", "signs": "agree"}, "rates": {"about": "By transition-state theory, at kT/h over the highest in free energy of the top and the two sides, with no tunnelling, diffusion or count of equivalent paths. Where two fragments meet, a constant is per site, and is to be multiplied by both coverages. The adsorbate's atoms vibrate harmonically on a rigid slab, with imaginary modes and those under 50 cm⁻¹ raised to that, which understates the entropy of what is loosely bound.", "°C": [200, 300, 400], "forward": {"rev-vdW-DF2_zero_point_change_to_the_top_eV": -0.04, "rev-vdW-DF2_prefactor_over_the_top_at_300_°C_per_s": "3.5e+12", "log10_rate_constant_per_s": {"rev-vdW-DF2": [5.9, 7.1, 7.9], "r²SCAN+rVV10": [6.3, 7.4, 8.2], "optB88-vdW": [5.6, 6.8, 7.7], "RPBE": [4.1, 5.6, 6.6], "range": [2.2, 1.8, 1.6], "range_without_RPBE": [0.7, 0.6, 0.5]}}, "backward": {"rev-vdW-DF2_zero_point_change_to_the_top_eV": -0.01, "rev-vdW-DF2_prefactor_over_the_top_at_300_°C_per_s": "5.8e+11", "log10_rate_constant_per_s": {"rev-vdW-DF2": [10.8, 11.0, 11.1], "r²SCAN+rVV10": [10.5, 10.7, 10.9], "optB88-vdW": [11.3, 11.4, 11.4], "RPBE": [8.3, 8.9, 9.3], "range": [3.0, 2.5, 2.1], "range_without_RPBE": [0.8, 0.7, 0.5]}}}, "in_rev-vdW-DF2": {"apart": {"Al(CH3CH(CH2)CH3)(CH2CHCH2)*": "Al to 2 Al and 2 Ni; C to 1 Al", "Al(CH2CHCH2)*": "Al to 2 Al and 2 Ni", "CH3CH(CH2)CH3*": "C to 1 Al and 1 Ni"}, "along_the_path": {"before": {"eV_against_the_top_on_the_structures_mesh": -0.6, "parting_Al1–C2_Å": 2.0, "bonded": "Al to 2 Al and 2 Ni; C to 1 Ni"}, "top": {"eV_against_the_top_on_the_structures_mesh": 0.0, "parting_Al1–C2_Å": 3.07, "bonded": "Al to 2 Al and 2 Ni; C to 1 Al"}, "after": {"eV_against_the_top_on_the_structures_mesh": -0.01, "parting_Al1–C2_Å": 3.26, "bonded": "Al to 2 Al and 2 Ni; C to 1 Al; H to 1 Ni"}}, "at_the_top": {"bonds_to_the_slab_Å": {"Al1–Ni(s)": [2.35, 2.38], "Al1–Al(s)": [2.74, 2.77], "C2–Al(s)": [2.11]}, "own_bonds_Å": {"C2–C5": 1.54, "C5–C7": 1.53, "C5–C11": 1.53, "Al1–C15": 2.0, "C15–C18": 1.48, "C18–C20": 1.35}, "bader_charge_e": 0.16, "bader_charges_e": {"Al1": 1.54, "C2": -0.63, "C5": 0.07, "C7": 0.02, "C11": 0.01, "C15": -0.63, "C18": -0.06, "C20": -0.09}, "work_function_eV": {"clean": 4.89, "with_it": 4.21}, "d_band_centre_of_the_bonded_atoms_when_clean_eV": -1.53, "largest_move_of_a_slab_atom_Å": 0.16, "wavenumbers_cm-1": "27i 21 60 73 74 87 91 127 144 156 167 215 236 254 263 295 369 399 406 509 555 562 649 692 803 855 894 914 924 935 968 988 990 1006 1053 1135 1157 1166 1170 1283 1284 1291 1341 1345 1362 1381 1411 1426 1434 1446 1448 1595 2521 2774 2868 2908 2917 2951 2973 2979 2992 2997 3013 3031 3032 3136", "structure_Å": "Al1 0.00 0.00 1.75; C2 2.24 -2.08 2.00; H3 2.47 -3.17 1.77; H4 1.33 -2.20 2.62; C5 3.42 -1.57 2.85; H6 4.23 -1.27 2.15; C7 3.96 -2.67 3.76; H8 4.80 -2.30 4.38; H9 3.17 -3.04 4.44; H10 4.33 -3.53 3.17; C11 3.02 -0.33 3.66; H12 2.22 -0.57 4.37; H13 3.88 0.05 4.24; H14 2.68 0.49 3.01; C15 -0.59 0.03 3.66; H16 0.05 0.68 4.26; H17 -0.54 -1.00 4.05; C18 -1.98 0.52 3.54; H19 -2.11 1.61 3.52; C20 -3.08 -0.24 3.34; H21 -4.06 0.22 3.19; H22 -3.02 -1.33 3.33; Al(s) -1.62 1.30 -0.08; Al(s) 1.88 -1.15 0.14; Ni(s) 0.90 1.20 -0.09; Ni(s) -0.72 -1.09 -0.19"}}, "run_times": ["a search for a fragment's poses with the learned potential PET-MAD (86 atoms): 1,497 s on 16 vCPUs (AMD EPYC).", "a search for a step's saddles with the learned potential PET-MAD (86 atoms): 1,230 s on 16 vCPUs (AMD EPYC).", "rev-vdW-DF2 search for a saddle and its ends in our DFT code, with the learned potential PET-MAD choosing the steps, 2 runs (86 atoms): 377 to 937 s each on 16 vCPUs (AMD EPYC).", "rev-vdW-DF2 relaxation of a slab in our DFT code (64 atoms): 23 s on 16 vCPUs (AMD EPYC).", "rev-vdW-DF2 single point on a slab in our DFT code, with a search for lower electronic states, 3 runs (64 to 86 atoms): 12 to 230 s each on 16 vCPUs (AMD EPYC).", "r²SCAN+rVV10 single point on a slab in our DFT code, with a search for lower electronic states, 2 runs (64 to 86 atoms): 68 to 127 s each on 16 vCPUs (AMD EPYC).", "optB88-vdW single point on a slab in our DFT code, with a search for lower electronic states, 2 runs (64 to 86 atoms): 25 to 65 s each on 16 vCPUs (AMD EPYC).", "RPBE single point on a slab in our DFT code, with a search for lower electronic states, 2 runs (64 to 86 atoms): 17 to 41 s each on 16 vCPUs (AMD EPYC).", "searches for saddles and their ends with a learned potential, and not DFT (86 atoms): 24 s on one shared H100.", "rev-vdW-DF2 force constants of an adsorbate by finite differences in our DFT code, 4 runs (86 atoms): 351 to 613 s each on 16 vCPUs (AMD EPYC)."]}